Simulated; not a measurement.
{"formula": "WRh2Pt", "space_group": "I4/mmm", "property": "plasma frequency and Fermi velocity", "method": {"name": "r²SCAN", "program": "The DFT code and BoltzTraP2 26.3.1", "known_error": "In our tests on 28 metals, its plasma frequencies missed the measured ones by 13% in the median and were mostly too high, most of all in the magnets Fe and FeSn, at 1.7 and 2.6 times the measured."}, "notes": ["BoltzTraP2 interpolated the bands from 759 irreducible k-points. The sums over the Fermi surface are at 300 K, without spin–orbit coupling. The plasma frequency is Drude's, unscreened. All electrons are taken to have one mean free path λ, which isn't calculated. Correlations that make electrons heavier are left out."], "values": {"plasma_frequency_eV": 5.04, "rms_fermi_velocity_1e5_m_per_s": 4.34, "resistivity_times_mean_free_path_1e-16_ohm_m2": 9.53, "lowest_plasma_frequency_eV": 4.77, "highest_plasma_frequency_eV": 5.54, "resistivity_times_mean_free_path_along_best_axis_1e-16_ohm_m2": 7.47, "resistivity_times_mean_free_path_along_worst_axis_1e-16_ohm_m2": 11.1}, "structure": {"cell": {"a": 3.897, "c": 7.628}, "sites": [["W", "2a", 0, 0, 0], ["Rh", "4d", 0, 0.5, 0.25], ["Pt", "2b", 0, 0, 0.5]], "relaxed_in": "r²SCAN", "starting_structure": "a calculated one from the Alexandria database"}, "ground_state": {"method": "r²SCAN", "program": "dft", "energy_above_hull_meV_per_atom": 44, "magnetic_order": "none"}, "notes_on_the_results": {"notes": ["The plasma frequency is 4.77 eV in the ab plane and 5.54 along c, with a root mean square of 5.04. On their own k-mesh, these sums have 0.75 states per eV and atom at the Fermi level.", "The resistivity times λ is 11.1 × 10⁻¹⁶ Ω m² in the ab plane and 7.47 along c, with a harmonic mean of 9.53."]}, "run_times": {"this_property": ["r²SCAN single point with band energies, 5 runs (4 atoms, 800 k-points): from 16 s (bands at 117 k-points) to 26 s (bands at 759 k-points) on 4 vCPUs (Intel Xeon), summing to 1.7 min.", "BoltzTraP2, band interpolation and Boltzmann transport, 3 runs (4 atoms): from 9 s (5 bands, 117 irreducible k-points) to 15 s (6 bands, 759 irreducible k-points) on 4 vCPUs (Intel Xeon), summing to 39 s.", "Together these used 9.3 vCPU-minutes."]}}